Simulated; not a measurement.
{"formula": "CuZnGaSe3", "space_group": "Cm", "property": "point defect", "of": {"defect": "Cu vacancy"}, "method": {"name": "HSE06 supercell at one k-point, with the atoms held where r²SCAN left them after a search in PBEsol, and corrected for its size", "program": "VASP 6.6.1, with our DFT code for the band gap and the permittivities, and pydefect 0.10.1 for the correction", "known_error": "This sort of defect wasn't checked systematically, but donors' levels deeper than 0.1 eV were 0.3 eV from measured ones on average, and anion vacancies' 0.5 eV."}, "notes": ["A shallow level's depth isn't the hybrid's own, since the model takes its mass and permittivity from the study in r²SCAN.", "The remaining notes are on the crystal's structure and ground state.", "r²SCAN puts Cu's and Ag's filled d levels too high, so such a compound's gap is typically 0.6 to 1.1 eV too narrow, and can close."], "caution": "Some of these results are doubtful; see the notes after them.", "structure": {"cell": {"a": 13.153, "b": 3.971, "c": 5.63, "beta": 115.33}, "sites": [["Cu", "2a", 0, 0, 0], ["Zn", "2a", 0.3358, 0, 0.3422], ["Ga", "2a", 0.6635, 0, 0.6838], ["Se", "2a", 0.1636, 0, 0.4212], ["Se", "2a", 0.4996, 0, 0.763], ["Se", "2a", 0.8347, 0, 0.0857]], "relaxed_in": "r²SCAN", "starting_structure": "a calculated one from the Materials Project"}, "values": {"host_band_gap_eV": 1.19, "stable_charges": [0, -1], "transition_levels": [{"charges": "0/-1", "above_valence_band_eV": 0.04, "below_conduction_band_eV": 1.15, "kind": "shallow acceptor"}]}, "ground_state": {"method": "r²SCAN", "program": "our DFT code", "energy_above_hull_meV_per_atom": 15, "magnetic_order": "none"}, "notes_on_the_results": {"notes": ["Charges from +1 to −1 were calculated, in a supercell of 48 atoms whose images lie 9.7 Å apart. There, at one mean-value k-point, away from Γ, VASP relaxed six defect structures with PBEsol, and then, with r²SCAN, the best at each charge that the defect held. A relaxation stops, often at its first step in the second functional, once it is predicted to gain under 4 meV more in the first or 8 meV in the second, and that gain is counted. One that runs out of steps may have up to 50 meV left. The size correction (after Kumagai and Oba) uses a static permittivity of 10.3 to 10.9 by axis, from our DFT code's perturbation theory with r²SCAN. That functional gives this crystal a direct gap of only 0.43 eV, so the permittivity is a rough one, from a coarse k-mesh that avoids the points of high symmetry.", "VASP then ran HSE06 on three of the defect's structures and on the perfect cell, with the atoms held. Those are the states that were stable in r²SCAN or might become so, and the hybrid hasn't tested any other charge. The valence-band top is the perfect cell's highest level, moved by r²SCAN's step from its k-point to the true top, and the gap of 1.2 eV is HSE06's by our DFT code.", "As the Fermi level rises through the gap, the defect's charge goes from 0 to −1. (0/−1) is shallow: no deeper state of its hole was found, and a hydrogen-like model with a calculated band mass of 0.37 free-electron masses binds it by roughly 0.045 eV. No positive state was found to be stable in the gap.", "Counting from the valence-band top, the study from r²SCAN's energies, in the same gap, has (0/−1) shallow, about 0.045 eV from the valence-band top by a hydrogen-like model.", "At a charge of −1, its 4 nearest Se (at first 2.39 to 2.43 Å away) move about 0.1 Å inwards.", "These further numbers aren't settled. Another state at a charge of 0 isn't counted, since some of the charge is in a band. If it is counted, then by HSE06's own states, at 0 and −1, (0/−1) lies 0.04 eV inside the valence band. The energy of so spread a hole depends on the cell. At its one k-point, the perfect crystal's highest filled level lies 0.43 eV below the valence-band top, and the hole gains up to 0.12 eV by exchange with itself."]}, "run_times": {"this_property": ["Our DFT code, r²SCAN single point (6 atoms, 64 k-points): 9 s on 4 vCPUs (AMD EPYC).", "Our DFT code, HSE06 single point with band energies (6 atoms, 135 k-points, bands at 3 k-points): 2.0 min on 16 vCPUs (AMD EPYC).", "Our DFT code, r²SCAN single point with band energies (6 atoms, 135 k-points, bands at 4 k-points): 13 s on 4 vCPUs (AMD EPYC).", "Our DFT code, r²SCAN DFPT permittivity and Born charges with their ground state (6 atoms, 72 k-points): 1.7 min on 16 vCPUs (AMD EPYC).", "Our DFT code, r²SCAN DFPT Γ-point phonons with their ground state (6 atoms, 72 k-points): 6.8 min on 16 vCPUs (AMD EPYC).", "pydefect, finite-size charge corrections, 11 runs: 2 to 4 s each on 4 vCPUs, summing to 29 s.", "Its runs, timed or not, include those on the perfect crystal, and the semilocal search for the defect's structures."]}}